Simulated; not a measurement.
{"formula": "C8H11N5O4", "space_group": "P-1", "property": "band gap", "method": {"name": "HSE06, without phonons or spin–orbit coupling, but for the values that name the coupling", "program": "dft", "known_error": "In our tests on crystals of molecules or rare-gas atoms, HSE06's gap was 2 to 4.6 eV narrower than our G₀W₀'s and 3.8 narrower than one measured band gap, though 0.3 above one edge of absorption."}, "notes": ["HSE06's band edges were sought on its k-mesh, at points where the ground state's bands lie at or near their edges, and where its own levels pointed to a narrower gap. So a place that symmetry doesn't fix is usually taken from those bands, and is only rough.", "Coordinates of k are in the reciprocal axes of the conventional cell."], "structure": {"cell": {"a": 6.954, "b": 8.035, "c": 9.047, "alpha": 97.55, "beta": 99.72, "gamma": 94.16}, "sites": [["C", "2i", -0.0099, 0.0799, 0.189], ["C", "2i", 0.0827, 0.7596, 0.8519], ["C", "2i", 0.0931, 0.0473, 0.3193], ["C", "2i", 0.1592, 0.1557, 0.4673], ["C", "2i", 0.3071, 0.3386, 0.9711], ["C", "2i", 0.3305, 0.6209, 0.3312], ["C", "2i", 0.3544, 0.4705, 0.2245], ["C", "2i", 0.4493, 0.2099, 0.1652], ["H", "2i", 0.0405, 0.0239, 0.9033], ["H", "2i", 0.0111, 0.3334, 0.3941], ["H", "2i", 0.138, 0.9211, 0.321], ["H", "2i", 0.1836, 0.4507, 0.7928], ["H", "2i", 0.1757, 0.6218, 0.3405], ["H", "2i", 0.2264, 0.5812, 0.0388], ["H", "2i", 0.2604, 0.2491, 0.7456], ["H", "2i", 0.4166, 0.6177, 0.4429], ["H", "2i", 0.3744, 0.736, 0.2883], ["H", "2i", 0.4176, 0.9232, 0.6769], ["H", "2i", 0.4508, 0.0216, 0.8654], ["O", "2i", 0.0821, 0.6357, 0.7479], ["O", "2i", 0.0948, 0.3036, 0.4938], ["O", "2i", 0.1403, 0.7546, 0.99], ["O", "2i", 0.2697, 0.1009, 0.5674], ["N", "2i", 0.2442, 0.3458, 0.8266], ["N", "2i", 0.2884, 0.4738, 0.0751], ["N", "2i", 0.389, 0.2046, 0.0152], ["N", "2i", 0.4342, 0.3413, 0.2737], ["N", "2i", 0.4702, 0.9223, 0.7879]], "relaxed_in": "r²SCAN+rVV10", "starting_structure": "a measured one from the Crystallography Open Database"}, "values": {"band_gap_eV": 4.58, "gap_type": "indirect, but nearly direct", "valence_top_at": "zone-boundary point k = (0.5, 0.5, −0.5)", "conduction_bottom_at": "near k = (0.02, 0.25, 0.21)", "least_direct_gap_eV": 4.6, "least_direct_gap_at": "near k = (−0.03, 0.28, 0.21)", "band_gap_with_spin_orbit_eV": 4.58}, "ground_state": {"method": "r²SCAN+rVV10", "program": "dft", "energy_above_hull_meV_per_atom": 133, "band_gap_eV": 3.56, "magnetic_order": "none"}, "notes_on_the_results": {"notes": ["Spin–orbit coupling doesn't change the gap in r²SCAN on this structure, and so is taken not to change HSE06's.", "The remaining notes are on the crystal's structure and ground state.", "Its volume ends 8% smaller than in the measured structure from which it began. The calculation leaves out thermal and zero-point expansion."]}, "run_times": {"this_property": ["HSE06 single point with band energies (56 atoms, 12 k-points, bands at 8 k-points): 23 s on 16 vCPUs (AMD EPYC).", "r²SCAN single point, 2 runs (56 atoms): 6 s (24 k-points) and 19 s (80 k-points) on 16 vCPUs (AMD EPYC).", "r²SCAN single point with band energies, 2 runs (56 atoms, 24 k-points): 13 s (bands at 38 k-points) and 23 s (bands at 107 k-points) on 16 vCPUs (AMD EPYC).", "r²SCAN+SOC single point with band energies (56 atoms, 24 k-points, with a search for the band edges over many further k-points): 24 s on 16 vCPUs (AMD EPYC).", "Together these used 29 vCPU-minutes.", "Of these, the runs added for a study of the band edges with spin–orbit coupling (methods run: r²SCAN, r²SCAN+SOC) used 23 vCPU-minutes.", "A calculation may also rest on runs that weren't added for it."]}}